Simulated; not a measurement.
{"formula": "Ag4Cl3F", "space_group": "Pmmn", "property": "relaxed structure and formation energy", "method": {"name": "r²SCAN", "program": "dft", "known_error": "On oxides and halides in our tests, it missed measured formation enthalpies by 0.07 eV per atom and volumes by 1% on average. Its competing phases and elements may have used any of our builds. Put on one zero, their energies agreed within 0.13 meV per atom in nine of ten, but about one magnetic run in fifty ended in another state."}, "notes": ["The hull is built from a list of measured and predicted phases of these elements, in the same method. Most of those were relaxed by a learned potential and then loosely by DFT, which in a few left the potential's cell as it was.", "In our tests the cohesive energies of 22 transition metals missed by 0.4 eV per atom on average, and a compound carries its elements' errors in proportion.", "A label such as Ag1 counts that element's sites, in the structure's order.", "The formation energy is relative to fcc Ag, Cl₂ molecules and F₂ molecules.", "r²SCAN puts Cu's and Ag's filled d levels too high, so such a compound's gap is typically 1 to 2 eV too narrow, and can close."], "caution": "Some of these results are doubtful; see the notes after them.", "structure": {"origin_choice": 2, "cell": {"a": 5.435, "b": 8.235, "c": 7.533}, "sites": [["Ag", "2a", 0.25, 0.25, 0.3282], ["Ag", "2b", 0.25, 0.75, 0.041], ["Ag", "4e", 0.25, 0.4626, 0.6784], ["Cl", "2a", 0.25, 0.25, 0.937], ["Cl", "4e", 0.25, 0.5455, 0.3309], ["F", "2b", 0.25, 0.75, 0.7401]], "relaxed_in": "r²SCAN", "before_relaxation": {"source": "a calculated one from the Alexandria database", "space_group": "Pmmn", "origin_choice": 2, "cell": {"a": 5.576, "b": 8.93, "c": 7.775}, "sites": [["Ag", "2a", 0.25, 0.25, 0.183], ["Ag", "2b", 0.25, 0.75, 0.1293], ["Ag", "4e", 0.25, 0.514, 0.6798], ["Cl", "2a", 0.25, 0.25, 0.8496], ["Cl", "4e", 0.25, 0.5051, 0.3323], ["F", "2b", 0.25, 0.75, 0.8246]]}}, "values": {"formation_energy_eV_per_atom": -0.727, "energy_above_hull_meV_per_atom": 44, "cohesive_energy_eV_per_atom": 2.76, "band_gap_eV": 1.26, "gap_is_direct": false, "least_direct_gap_eV": 1.98, "density_g_per_cm3": 5.48, "volume_Å3_per_atom": 21.07, "magnetic_order": "none", "dimensions_of_bonding": 3, "is_polar": false, "nearest_neighbours_Å": {"Ag–F": 2.27, "Ag–Cl": 2.43}, "neighbours": {"Ag1": "3 Cl (2 at 2.43 and 1 at 2.95 Å, the nearest two 179° apart), 2 F at 2.77 Å and 2 Ag at 3.17 Å", "Ag2": "1 F at 2.27 Å and 4 Cl (2 at 2.72 and 2 at 2.76 Å)", "Ag3": "1 F at 2.41 Å, 4 Cl (1 at 2.62, 1 at 2.70 and 2 at 2.72 Å) and 1 Ag at 3.17 Å", "Cl1": "5 Ag (2 at 2.62, 2 at 2.72 and 1 at 2.95 Å)", "Cl2": "5 Ag at 2.43 to 2.76 Å", "F": "5 Ag (1 at 2.27, 2 at 2.41 and 2 at 2.77 Å)"}, "lowest_mixture_of_other_formulas": [{"formula": "AgCl", "space_group": "Fm-3m", "share_of_atoms": 0.75, "formation_energy_eV_per_atom": -0.642, "structure_is_from": "the Materials Project"}, {"formula": "AgF", "space_group": "P6_3/mmc", "share_of_atoms": 0.25, "formation_energy_eV_per_atom": -1.159, "structure_is_from": "our own calculations"}], "energy_above_that_mixture_meV_per_atom": 44}, "notes_on_the_results": {"notes": ["DFT reaches this structure both by itself and after a learned potential has taken the relaxation's first steps. No distortion of lower symmetry was looked for, except any that an order of spins or orbitals brings, so the crystal may be unstable against one.", "The crystal's relaxation moved far from the starting structure.", "Through its 3 Cl and 2 F, Ag1 shares edges with 6 Ag, and corners with 8 Ag (Ag–Cl/F–Ag 76 to 159°). Through their 4 Cl and 1 F, Ag2 and Ag3 each share edges with 6 Ag, and corners with 8 Ag (Ag–F/Cl–Ag 76 to 176°).", "The AgF in the mixture lies 20 meV per atom below a measured form, which is in space group Fm-3m (COD 9008598).", "No moments survive from a start with parallel spins.", "The band gap is indirect, from a point near k = (0.47, 0.21, 0.01) to Γ. The least direct gap lies at Γ. Here k is in the reciprocal axes of the conventional cell."]}, "run_times": {"relaxation_and_ground_state": ["The learned potential PET-MAD, first guess at the structure, which DFT may not use (16 atoms): 9 s on 4 vCPUs (AMD EPYC).", "r²SCAN single point, 3 runs (16 atoms): from 26 s (24 k-points, spin-polarised) to 28 s (120 k-points) on 4 vCPUs (Intel Xeon), summing to 81 s.", "r²SCAN relaxation, 3 runs (16 atoms): from 15 s (24 k-points, 2 steps) to 52 s (24 k-points, 12 steps) on 4 vCPUs (Intel Xeon), summing to 2.0 min.", "r²SCAN single point with band energies (16 atoms, 24 k-points, bands at 56 k-points): 19 s on 16 vCPUs (Intel Xeon).", "r²SCAN single point with band energies, 5 runs (16 atoms, 24 k-points): from 16 s (bands at 10 k-points) to 22 s (bands at 25 k-points) on 4 vCPUs (Intel Xeon), summing to 97 s.", "Together these used 25 vCPU-minutes."]}}